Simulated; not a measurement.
{"material": "ScIr₂ on Si(001)", "family": "metallic compounds on silicon and germanium", "design": {"semiconductor": "Si", "face": "(001)", "contact": "ScIr2"}, "name": "ScIr₂ on Si(001)", "semiconductor": "Si", "semiconductor_face": "(001)", "contact": "ScIr2", "contact_structure": "relaxed from COD 2310175", "contact_space_group": "Fd-3m", "spin": "none, so any magnetic order is left out", "terminating_element": null, "segregated_element": null, "method": "Periodic cells of alternating semiconductor and contact, each with two interfaces and its own orientation of the contact, which takes the strain. The learned potential PET-MAD chose each cell's endings and arrangement. Our DFT code then relaxed all but the semiconductor's middle in r²SCAN (PAW, 480 eV). A barrier joins r²SCAN's Fermi level to the bulk's HSE06 band edges through the electrostatic potential in that middle, with spin–orbit coupling in the valence edge. It and the interface energy are means of the cell's two interfaces. The interface energy is against the bulk semiconductor and the strained contact, whose strain energy is the learned potential's, at the chemical potentials given, which are in the middle of any range that is left free, and against the pure element for any added atoms. That with no reservoir has each cell at the potentials that favour it least, of those that the two crystals allow. A relaxation has settled once its forces are under 0.12 eV/Å and the next step promises under 0.03 eV, or once they are under 0.35 eV/Å and two steps have gained under 0.03 eV.", "check_against_measurements": {"summary": "This method failed its comparison with measurements on such contacts. Against published barriers of 12 compound contacts on Si and Ge, half of them sputtered nitrides and most with one reading, it was 0.30 eV off (root mean square). The difference between two contacts was 0.36 eV off, which is worse than the 0.26 eV of predicting none, and had the right sign in only 7 of 18 pairs that differ by 0.2 eV or more. Three of the nitrides, including the worst miss, had an amorphous layer at the interface, which the calculation lacks, but it fails without them too. SiGe and interface energies are unchecked. So these values are this method's, and aren't known to be a real contact's.", "properties": {}}, "notes": ["every interface is clean and at 0 K; the search lets the outer 3 to 4 Å of each crystal mix, which for a reactive metal can take up most or all of the contact, as that may be only 11 Å thick", "the search is short and can miss the lowest arrangement, and the barriers have no image lowering or band bending", "the k-mesh is shifted to leave out the zone's centre, so states at a band's very edge aren't sampled; a negative barrier means that the Fermi level lies in the band, and its size is rough", "VASP supplied the band edges' small steps from the k-mesh to the true extrema, and the spin–orbit shift"], "caution": "Some of these results are doubtful; see the notes after them.", "electron_barrier_eV": 0.56, "hole_barrier_eV": 0.56, "hse06_band_gap_eV": 1.12, "interface_energy_J_per_m2": -0.67, "interface_energy_with_no_reservoir_J_per_m2": -0.59, "values_are": "means over the cells", "cells_without_a_result": 0, "barrier_standard_error_eV": 0.14, "barrier_standard_error_is": "from the 0.14 eV by which such a contact's cells usually scatter", "chemical_potentials_against_the_elements_eV": {"Si": 0.0, "Sc": -1.24, "Ir": -0.62}, "cells": [{"contact_face": "(100)", "contact_strains_percent": [4.5, 4.5], "area_angstrom2": 59.2, "formula": "Ir33Sc17Si72", "electron_barrier_eV": 0.56, "hole_barrier_eV": 0.56, "interface_energy_J_per_m2": -0.67, "k_mesh": [4, 4, 1], "largest_force_eV_per_angstrom": 0.055, "relaxation_settled": true, "thickest_mixed_layer_angstrom": 2.8, "contact_atoms": 50, "contact_atoms_over_3.6_angstrom_from_the_semiconductors": 24, "structure_from_the_learned_potential": {"lattice_angstrom": [[7.693, 0.0, 0.0], [0.0, 7.693, 0.0], [2.614, 1.507, 37.936]], "species": ["Sc", "Sc", "Ir", "Ir", "Ir", "Ir", "Sc", "Sc", "Si", "Si", "Ir", "Si", "Ir", "Si", "Ir", "Si", "Si", "Si", "Si", "Si", "Ir", "Si", "Si", "Si", "Si", "Si", "Si", "Si", "Si", "Si", "Si", "Si", "Si", "Si", "Si", "Si", "Si", "Si", "Si", "Si", "Si", "Si", "Si", "Si", "Si", "Si", "Si", "Si", "Si", "Si", "Si", "Si", "Si", "Si", "Si", "Si", "Si", "Si", "Si", "Si", "Si", "Si", "Si", "Si", "Si", "Si", "Si", "Si", "Si", "Si", "Si", "Si", "Si", "Si", "Si", "Si", "Si", "Si", "Si", "Si", "Si", "Sc", "Ir", "Ir", "Ir", "Si", "Sc", "Sc", "Ir", "Ir", "Si", "Si", "Sc", "Sc", "Ir", "Ir", "Ir", "Ir", "Sc", "Sc", "Ir", "Ir", "Ir", "Ir", "Sc", "Sc", "Ir", "Ir", "Ir", "Ir", "Sc", "Sc", "Ir", "Ir", "Ir", "Ir", "Sc", "Sc", "Ir", "Ir", "Ir", "Ir"], "cartesian_positions_angstrom": [[6.496, 3.487, -14.737], [2.795, 7.734, -14.619], [5.446, 0.994, -13.899], [1.81, 4.784, -13.552], [3.71, 2.836, -13.309], [7.456, 6.939, -13.404], [4.703, 5.595, -13.034], [1.012, 1.988, -12.744], [7.452, 4.811, -12.449], [1.787, 6.728, -12.203], [6.163, 2.953, -11.838], [6.084, 0.378, -11.719], [3.659, 0.328, -11.683], [2.872, 4.096, -11.481], [0.071, 6.707, -10.496], [3.869, 6.052, -10.32], [4.083, 2.236, -10.32], [7.365, 4.284, -10.13], [7.422, 1.682, -10.055], [2.002, 0.621, -9.859], [1.717, 3.058, -9.672], [1.843, 5.592, -9.185], [5.83, 5.876, -8.978], [5.654, 1.934, -8.595], [1.968, 7.415, -7.587], [1.925, 3.768, -7.472], [5.794, 3.96, -7.477], [5.746, 7.644, -7.401], [3.857, 3.872, -6.125], [3.813, -0.034, -6.119], [0.012, 3.87, -6.108], [0.05, -0.009, -6.173], [3.846, 5.77, -4.76], [3.846, 1.923, -4.76], [0.0, 5.77, -4.76], [0.0, 1.923, -4.76], [5.77, 1.923, -3.4], [5.77, 5.77, -3.4], [1.923, 1.923, -3.4], [1.923, 5.77, -3.4], [5.77, 3.846, -2.04], [5.77, 7.693, -2.04], [1.923, 3.846, -2.04], [1.923, 7.693, -2.04], [0.0, 0.0, -0.68], [0.0, 3.846, -0.68], [3.846, 0.0, -0.68], [3.846, 3.846, -0.68], [0.0, 1.923, 0.68], [0.0, 5.77, 0.68], [3.846, 1.923, 0.68], [3.846, 5.77, 0.68], [1.923, 5.77, 2.04], [1.923, 1.923, 2.04], [5.77, 5.77, 2.04], [5.77, 1.923, 2.04], [1.923, 7.693, 3.4], [1.923, 3.846, 3.4], [5.77, 7.693, 3.4], [5.77, 3.846, 3.4], [3.846, 3.846, 4.76], [3.846, 0.0, 4.76], [0.0, 3.846, 4.76], [0.0, 0.0, 4.76], [3.851, 5.773, 6.116], [3.859, 1.919, 6.119], [7.701, 5.766, 6.114], [7.659, 1.926, 6.152], [1.935, 1.957, 7.446], [1.928, 5.828, 7.461], [5.781, 5.721, 7.474], [5.728, 1.896, 7.569], [1.997, 3.888, 8.773], [1.887, 0.07, 8.827], [5.753, 7.593, 8.893], [5.722, 3.856, 8.944], [0.087, 3.851, 10.097], [3.772, 7.328, 10.176], [-0.002, 0.033, 10.235], [3.762, 4.077, 10.358], [0.674, 5.832, 11.465], [6.133, 1.993, 11.603], [3.05, 5.823, 11.947], [3.256, 2.668, 12.188], [0.548, 3.542, 12.337], [4.051, 0.328, 12.408], [1.166, 0.767, 12.824], [5.596, 5.25, 13.075], [6.014, 0.374, 13.856], [0.731, 5.888, 13.852], [2.576, 4.313, 13.901], [4.596, 2.276, 14.057], [7.265, 3.06, 14.826], [3.359, 6.942, 14.884], [2.347, 2.144, 15.008], [4.418, 4.151, 15.488], [6.449, 5.946, 15.546], [0.475, 0.268, 15.521], [1.479, 5.018, 16.544], [5.4, 1.112, 16.564], [2.612, 0.517, 17.161], [6.271, 4.16, 17.42], [4.47, 6.092, 17.322], [0.737, 2.319, 17.192], [3.53, 3.21, 18.144], [7.356, 7.038, 18.181], [4.35, 0.316, 19.112], [0.606, 4.089, 19.084], [2.352, 6.201, 18.873], [6.488, 2.033, 18.946], [5.315, 5.231, 19.933], [1.575, 1.31, 19.881], [6.224, 0.358, 20.932], [2.627, 4.401, 20.772], [0.527, 6.164, 20.718], [4.474, 2.428, 20.695], [7.229, 3.226, 21.506], [3.42, 7.14, 21.725], [0.65, 0.355, 22.49], [4.477, 4.18, 22.658], [6.39, 5.994, 22.538], [2.45, 2.298, 22.387]]}, "structure_relaxed_in_r2scan": {"lattice_angstrom": [[7.693, 0.0, 0.0], [0.0, 7.693, 0.0], [2.614, 1.474, 37.964]], "species": ["Sc", "Sc", "Ir", "Ir", "Ir", "Ir", "Sc", "Sc", "Si", "Si", "Ir", "Si", "Ir", "Si", "Ir", "Si", "Si", "Si", "Si", "Si", "Ir", "Si", "Si", "Si", "Si", "Si", "Si", "Si", "Si", "Si", "Si", "Si", "Si", "Si", "Si", "Si", "Si", "Si", "Si", "Si", "Si", "Si", "Si", "Si", "Si", "Si", "Si", "Si", "Si", "Si", "Si", "Si", "Si", "Si", "Si", "Si", "Si", "Si", "Si", "Si", "Si", "Si", "Si", "Si", "Si", "Si", "Si", "Si", "Si", "Si", "Si", "Si", "Si", "Si", "Si", "Si", "Si", "Si", "Si", "Si", "Si", "Sc", "Ir", "Ir", "Ir", "Si", "Sc", "Sc", "Ir", "Ir", "Si", "Si", "Sc", "Sc", "Ir", "Ir", "Ir", "Ir", "Sc", "Sc", "Ir", "Ir", "Ir", "Ir", "Sc", "Sc", "Ir", "Ir", "Ir", "Ir", "Sc", "Sc", "Ir", "Ir", "Ir", "Ir", "Sc", "Sc", "Ir", "Ir", "Ir", "Ir"], "cartesian_positions_angstrom": [[6.477, 3.472, -14.716], [2.812, 7.787, -14.612], [5.424, 1.012, -13.928], [1.794, 4.851, -13.582], [3.692, 2.868, -13.384], [7.414, 7.028, -13.416], [4.68, 5.627, -13.036], [1.06, 2.055, -12.714], [7.429, 4.9, -12.481], [1.755, 6.791, -12.234], [6.166, 3.005, -11.842], [6.086, 0.444, -11.718], [3.65, 0.339, -11.692], [2.93, 4.075, -11.521], [0.078, 6.7, -10.542], [3.871, 6.047, -10.348], [4.118, 2.234, -10.306], [7.39, 4.303, -10.168], [7.435, 1.709, -10.04], [2.003, 0.664, -9.861], [1.732, 3.102, -9.69], [1.847, 5.597, -9.208], [5.816, 5.858, -8.985], [5.654, 1.906, -8.578], [1.979, 7.41, -7.617], [1.906, 3.764, -7.458], [5.774, 3.949, -7.471], [5.751, 7.614, -7.389], [3.841, 3.87, -6.125], [3.809, -0.038, -6.119], [-0.004, 3.87, -6.107], [0.064, -0.015, -6.178], [3.846, 5.77, -4.76], [3.846, 1.923, -4.76], [0.0, 5.77, -4.76], [0.0, 1.923, -4.76], [5.77, 1.923, -3.4], [5.77, 5.77, -3.4], [1.923, 1.923, -3.4], [1.923, 5.77, -3.4], [5.77, 3.846, -2.04], [5.77, 7.693, -2.04], [1.923, 3.846, -2.04], [1.923, 7.693, -2.04], [0.0, 0.0, -0.68], [0.0, 3.846, -0.68], [3.846, 0.0, -0.68], [3.846, 3.846, -0.68], [0.0, 1.923, 0.68], [0.0, 5.77, 0.68], [3.846, 1.923, 0.68], [3.846, 5.77, 0.68], [1.923, 5.77, 2.04], [1.923, 1.923, 2.04], [5.77, 5.77, 2.04], [5.77, 1.923, 2.04], [1.923, 7.693, 3.4], [1.923, 3.846, 3.4], [5.77, 7.693, 3.4], [5.77, 3.846, 3.4], [3.846, 3.846, 4.76], [3.846, 0.0, 4.76], [0.0, 3.846, 4.76], [0.0, 0.0, 4.76], [3.857, 5.773, 6.121], [3.862, 1.916, 6.117], [7.705, 5.762, 6.108], [7.651, 1.924, 6.156], [1.934, 1.946, 7.435], [1.927, 5.826, 7.461], [5.794, 5.715, 7.477], [5.721, 1.881, 7.58], [2.023, 3.875, 8.757], [1.879, 0.07, 8.833], [5.742, 7.572, 8.912], [5.729, 3.847, 8.954], [0.121, 3.874, 10.108], [3.759, 7.284, 10.178], [-0.019, 0.092, 10.251], [3.76, 4.084, 10.37], [0.691, 5.912, 11.481], [6.071, 2.082, 11.558], [3.052, 5.79, 11.942], [3.251, 2.744, 12.243], [0.477, 3.639, 12.352], [4.052, 0.353, 12.378], [1.164, 0.933, 12.79], [5.598, 5.246, 13.127], [6.022, 0.386, 13.859], [0.713, 6.003, 13.863], [2.488, 4.333, 13.916], [4.602, 2.266, 14.07], [7.278, 3.062, 14.819], [3.33, 6.979, 14.823], [2.405, 2.184, 15.076], [4.437, 4.227, 15.433], [6.481, 5.979, 15.616], [0.491, 0.369, 15.504], [1.5, 5.005, 16.546], [5.417, 1.055, 16.54], [2.603, 0.496, 17.191], [6.253, 4.128, 17.412], [4.445, 6.054, 17.349], [0.784, 2.319, 17.253], [3.591, 3.208, 18.149], [7.384, 7.053, 18.172], [4.382, 0.306, 19.105], [0.555, 4.152, 19.063], [2.351, 6.225, 18.902], [6.488, 2.031, 18.946], [5.31, 5.271, 19.939], [1.615, 1.312, 19.89], [6.258, 0.346, 20.922], [2.627, 4.379, 20.755], [0.539, 6.111, 20.765], [4.49, 2.38, 20.724], [7.244, 3.215, 21.505], [3.415, 7.155, 21.782], [0.683, 0.352, 22.453], [4.496, 4.193, 22.603], [6.387, 6.005, 22.533], [2.453, 2.335, 22.381]]}}], "notes_on_the_results": {"notes": ["in its cell the two crystals have mixed, so the interface isn't abrupt: the barrier there is that of the mixed layer found, and not of the contact's own crystal and face, and the interface energy includes the heat of that reaction, as far as this thin cell and short search let it go", "the search could add or remove atoms at the chemical potentials given, as if from a reservoir, and the interface energy includes what that gained; had the two crystals been their only source, with pure elements left over, the same cells would give −0.59 J/m², or less if those elements reacted in turn"]}, "run_times": ["structure search with the learned potential PET-MAD, 5 runs (83 to 155 atoms): 582 to 1,167 s each on 16 vCPUs (AMD EPYC).", "r²SCAN relaxation in our DFT code (122 atoms): 146 s on 16 vCPUs (AMD EPYC).", "r²SCAN single point in our DFT code (122 atoms): 391 s on 16 vCPUs (AMD EPYC)."]}